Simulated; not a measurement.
{"molecule": "W(CF3)F5", "what": "The cross section and rate for the ionisation of pentafluoro(trifluoromethyl)tungsten by electrons, with its polarisability, in the gas", "formula": "CF8W", "ligands": {"CF3": "trifluoromethyl"}, "about": "Each species is calculated as one molecule in vacuum, in its lowest form found. Molecules are chosen to fill series, and some have never been made.", "series": ["The ions of WF5X, in the gas"], "method": {"structure": "The lowest form found of the neutral, a singlet, from starts that the learned potential OrbMol-v2 proposed. It was relaxed in ωB97X-D3(BJ), in PySCF.", "cross_section": "The binary-encounter-Bethe (BEB) model of Kim and Rudd (Phys. Rev. A 50, 3954), a formula with no fitted constant, on the binding and kinetic energies of Hartree–Fock orbitals from PySCF 2.15.1. Those are in def2-TZVP. The level with the largest share (99%) of the orbital that ωB97X-D3(BJ)'s ion lacks is moved to ωB97M-V's vertical ionisation energy, as is any that lies above that, and the others keep Hartree–Fock's energies, which are often too deep. The rates depend strongly on those levels, so they're rougher than the peak. It's the total over all the ions that a collision gives, but leaves out excitation followed by autoionisation. Orbitals of like energies are listed together. Atoms beyond Ne have that basis uncontracted, and SBKJC core potentials, after Huo and Kim (Chem. Phys. Lett. 319, 576). Ionisation from those cores is left out.", "on_G₀W₀'s_levels": "The same sum, on ωB97X-D3(BJ)'s orbitals in that basis, with their binding energies from PySCF's G₀W₀ (density-fitted, by analytic continuation), and with no level moved. Each estimates a band of the photoelectron spectrum, without spin–orbit coupling, though beyond about 20 eV a real band often breaks up into satellites. Levels that DFT puts deeper than 40 eV only keep DFT's energies, and are marked so. A level's make-up is Löwdin's, in the free atoms' orbitals.", "dipole_and_polarisability": "ωB97M-V without its VV10 term, in PySCF, with all electrons in x2c-TZVPPall and diffuse functions. The polarisability is the electronic part alone, from the dipole in small static fields."}, "checks_against_measurements": ["On 1 measured peak cross section of a transition metal's compound, BEB on Hartree–Fock's levels is off by 0.30 Å² (2.0%), but that is too few to judge. BEB on G₀W₀'s levels is off by 9.7%.", "The rates, and the cross sections away from the peak, aren't checked.", "On 23 measured first photoelectron bands of transition metals' compounds (mostly closed shells), G₀W₀ is off by a mean of 0.25 eV (2.6%) and at most 0.7 eV, which passes the limit of 5% that was set beforehand. Their deeper levels aren't checked.", "On 16 measured polarisabilities (of hydrides, halides, three metallocenes and OsO4), ωB97M-V is off by a mean of 0.31 Å³ (3.6%), which passes the limit of 6% that was set beforehand, as do its trends. It had no case like this one, so this counts as unchecked."], "vertical_ionisation_energy_eV": {"ωB97M-V": 12.21, "PBE0-D3(BJ)": 12.04, "r²SCAN-D4": 11.68, "B2GP-PLYP-D3(BJ)": 12.17}, "Hartree–Fock_orbitals_[binding_eV,kinetic_eV,electrons]": [[14.2, 69.4, 2, "moved to the ionisation energy"], [18.3, 92.9, 6], [18.7, 90.1, 6], [19.2, 86.5, 8], [19.6, 85.1, 4], [20.2, 81.8, 6], [21.4, 75.5, 6], [22.2, 74.6, 4], [23.2, 73.9, 4], [23.4, 64.5, 2], [27.1, 79.3, 2], [43.9, 107.7, 6], [45.1, 104.7, 8], [47.8, 91.7, 2], [61.6, 50.7, 6], [102.1, 37.2, 2], [313.9, 436.5, 2], [717.4, 1013.4, 16]], "BEB_cross_section_Å²": {"15 eV": 0.142, "20 eV": 0.574, "30 eV": 3.82, "50 eV": 8.12, "70 eV": 10.2, "100 eV": 11.4, "200 eV": 11.1, "500 eV": 7.58, "1000 eV": 4.9}, "its_peak": {"eV": 128, "Å²": 11.7}, "BEB_rate_coefficient_for_Maxwellian_electrons_m³_per_s": {"kT = 2 eV": {"value": 2.1e-17, "with_the_methods'_highest_and_lowest_ionisation_energies": [2.1e-17, 2.8e-17]}, "kT = 3 eV": {"value": 3e-16, "with_the_methods'_highest_and_lowest_ionisation_energies": [3e-16, 3.5e-16]}, "kT = 5 eV": {"value": 3.8e-15, "with_the_methods'_highest_and_lowest_ionisation_energies": [3.8e-15, 4.1e-15]}, "kT = 10 eV": {"value": 3.7e-14, "with_the_methods'_highest_and_lowest_ionisation_energies": [3.7e-14, 3.8e-14]}}, "on_G₀W₀'s_levels": {"G₀W₀_levels_[binding_eV,kinetic_eV,electrons,make-up]": [[12.4, 75.0, 2, "53% F 2p"], [15.5, 96.0, 6, "100% F 2p"], [15.8, 93.4, 2, "100% F 2p"], [16.2, 88.8, 10, "99% F 2p"], [16.5, 87.2, 2, "98% F 2p"], [17.1, 86.0, 6, "98% F 2p"], [17.4, 80.8, 4, "94% F 2p"], [18.5, 74.8, 6, "78% F 2p"], [19.1, 74.5, 4, "74% F 2p, 20% W 5d"], [20.3, 60.8, 2, "59% F 2p, 26% C 2p"], [20.7, 75.3, 4, "72% F 2p"], [23.9, 83.0, 2, "55% F 2p, 20% F 2s"], [37.5, 108.7, 8, "91% F 2s"], [38.5, 104.7, 6, "82% F 2s"], [40.1, 90.1, 2, "69% F 2s, 20% C 2s", "DFT's"], [54.9, 50.3, 6, "96% W 5p", "DFT's"], [90.7, 37.5, 2, "97% W 5s", "DFT's"], [286.9, 435.9, 2, "100% C 1s", "DFT's"], [675.4, 1012.8, 16, "100% F 1s", "DFT's"]], "BEB_cross_section_Å²": {"15 eV": 0.121, "20 eV": 1.63, "30 eV": 6.04, "50 eV": 11.0, "70 eV": 13.3, "100 eV": 14.5, "200 eV": 13.5, "500 eV": 9.09, "1000 eV": 5.83}, "its_peak": {"eV": 118, "Å²": 14.6}, "BEB_rate_coefficient_for_Maxwellian_electrons_m³_per_s": {"kT = 2 eV": 3.4e-17, "kT = 3 eV": 5.7e-16, "kT = 5 eV": 6.8e-15, "kT = 10 eV": 5.7e-14}, "agreement": "Its first level, at 12.38 eV, is 1% above ωB97M-V's vertical ionisation energy without its spin–orbit shift. Its peak is 25% above that on Hartree–Fock's levels, and its rate at kT = 3 eV is 87% above theirs."}, "in_ωB97M-V": {"dipole_moment_D": 0.77, "mean_polarisability_Å³": 9.29}, "atoms_in_ωB97X-D3(BJ)_Å": "W 0.000 0.000 0.000; F 1.604 -1.598 -1.980; C 1.551 -1.428 -0.661; F 1.322 -2.626 -0.098; F 2.751 -0.984 -0.251; F 0.675 0.899 -1.457; F 0.145 1.693 0.719; F 0.812 -0.581 1.537; F -1.591 -0.246 0.903; F -0.940 -0.936 -1.275", "run_times": ["ωB97X-D3(BJ) relaxations of a neutral species, with its vibrations, and its single points in four functionals and with spin–orbit coupling, and its ions at that structure, its Hartree–Fock orbitals and its dipole in small fields, in PySCF (10 atoms): 1,214 s on 8 vCPUs (AMD EPYC).", "ωB97X-D3(BJ) single points of a neutral and its cation, with the neutral's Hartree–Fock orbitals and G0W0 levels, in PySCF (10 atoms): 197 s on 8 vCPUs (AMD EPYC)."]}